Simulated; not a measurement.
{"formula": "La2AgCuO2S2", "space_group": "P-4m2", "property": "Raman spectrum", "method": {"name": "harmonic modes at Γ, from force constants, Born charges and Raman tensors by perturbation theory in r²SCAN, with Placzek's formula for a powder's areas at 532 nm and 300 K, off resonance", "program": "The DFT code, with our own scripts for the modes, their symmetries and their areas", "known_error": "In our tests on 40 insulators, half of 110 measured Raman lines were met within 1.4%, and nine in ten within 7%; none of those crystals had an imaginary mode at Γ."}, "notes": ["Strongest means of largest area. Widths aren't calculated, and a narrow line may stand taller.", "A mode whose frequency is imaginary or zero has no Raman strength.", "Only a few kinds of bond are examined in naming a mode's motion, so it may also stretch others.", "A negative frequency is an imaginary one.", "Copper's filled 3d levels lie too high in r²SCAN, which often makes the gap far too narrow, so the electrons' response may be several times too large.", "Stability away from Γ wasn't calculated.", "The remaining notes are on the crystal's structure and ground state.", "r²SCAN binds monovalent Cu in oxides too weakly against divalent Cu and the metal, by about 0.1 eV for each Cu atom in our test against measurement. So it makes Cu₂O unstable against CuO and Cu, though the real one is stable.", "r²SCAN puts Cu's and Ag's filled d levels too high, so such a compound's gap is typically 0.6 to 1.1 eV too narrow, and can close."], "caution": "Some of these results are doubtful; see the notes after them.", "structure": {"cell": {"a": 4.03, "c": 8.827}, "sites": [["Ag", "1a", 0, 0, 0], ["La", "2g", 0, 0.5, 0.3586], ["Cu", "1b", 0.5, 0.5, 0], ["O", "1c", 0.5, 0.5, 0.5], ["O", "1d", 0, 0, 0.5], ["S", "2g", 0, 0.5, 0.8224]], "relaxed_in": "r²SCAN", "starting_structure": "a calculated one from the Open Quantum Materials Database"}, "values": {"lines_allowed_by_symmetry": 14, "strongest_line_cm-1": null, "strongest_line_percent_of_area": null, "strongest_line_efficiency_1e-9_per_cm_per_sr": null, "total_efficiency_1e-9_per_cm_per_sr": null, "lines": [{"frequency_cm-1": -60, "symmetry": "E", "area_percent_of_strongest": null, "kinetic_energy_and_motion": "S 39%, Cu 27%, Ag 23%"}, {"frequency_cm-1": 23, "symmetry": "B2", "area_percent_of_strongest": null, "kinetic_energy_and_motion": "Cu 77%, Ag 19%"}, {"frequency_cm-1": 82, "symmetry": "E", "area_percent_of_strongest": null, "kinetic_energy_and_motion": "S 52%, La 32%"}, {"frequency_cm-1": 83, "symmetry": "E", "area_percent_of_strongest": null, "kinetic_energy_and_motion": "Cu 50%, Ag 41%"}, {"frequency_cm-1": 93, "symmetry": "B2", "area_percent_of_strongest": null, "kinetic_energy_and_motion": "Ag 42%, La 39%"}, {"frequency_cm-1": 118, "symmetry": "E", "area_percent_of_strongest": null, "kinetic_energy_and_motion": "La 98%"}, {"frequency_cm-1": 177, "symmetry": "B2", "area_percent_of_strongest": null, "kinetic_energy_and_motion": "S 75%, Ag 19%"}, {"frequency_cm-1": 194, "symmetry": "A1", "area_percent_of_strongest": null, "kinetic_energy_and_motion": "La 93%"}, {"frequency_cm-1": 227, "symmetry": "E", "area_percent_of_strongest": null, "kinetic_energy_and_motion": "S 88%"}, {"frequency_cm-1": 267, "symmetry": "A1", "area_percent_of_strongest": null, "kinetic_energy_and_motion": "S 93%"}, {"frequency_cm-1": 306, "symmetry": "E", "area_percent_of_strongest": null, "kinetic_energy_and_motion": "O 91%; stretches La–O"}, {"frequency_cm-1": 306, "symmetry": "B2", "area_percent_of_strongest": null, "kinetic_energy_and_motion": "O 100%; stretches La–O"}, {"frequency_cm-1": 444, "symmetry": "E", "area_percent_of_strongest": null, "kinetic_energy_and_motion": "O 100%; stretches La–O"}, {"frequency_cm-1": 464, "symmetry": "B2", "area_percent_of_strongest": null, "kinetic_energy_and_motion": "O 89%; stretches La–O"}], "optical_modes_by_where_symmetry_allows_them": {"Raman": "2A1", "Raman and infrared": "5B2 + 7E"}, "mean_electronic_permittivity": 6.39}, "ground_state": {"method": "r²SCAN", "program": "dft", "energy_above_hull_meV_per_atom": 33, "magnetic_order": "none"}, "notes_on_the_results": {"notes": ["Its lines under 50 cm⁻¹ aren't counted among the strongest, in the shares or in the efficiencies. They lie close to the laser's own line, and their areas go nearly as the inverse square of an unsure frequency. As calculated, and in percent of the strongest line above 50 cm⁻¹, the area is 792 at 23 cm⁻¹.", "By the unsettled areas, the line of largest area above 50 cm⁻¹, at 83 cm⁻¹ and of symmetry E, has an efficiency of 497 × 10⁻⁹ per cm and steradian, and 30% of the area of all the transverse lines above 50 cm⁻¹. Together, they have 1650 × 10⁻⁹ per cm and steradian.", "A spectrum might not resolve the strongest and the line at 82.1 cm⁻¹. As one line, they would have an efficiency of 684 × 10⁻⁹ per cm and steradian, but only vibrations that symmetry makes equal count as one line here.", "No strongest line or area counts as a value, since the structure is unstable as calculated.", "For the three strongest lines above 50 cm⁻¹ by the unsettled areas, the sites with at least 15% of the kinetic energy are: Cu (50%) and Ag (41%) in the E line at 83 cm⁻¹; O2 (50%) and O1 (50%) in the B2 line at 306 cm⁻¹; O1 (50%) and O2 (50%) in the E line at 444 cm⁻¹. An element's sites are numbered in the structure's order.", "With a least direct gap of only 1.86 eV in r²SCAN, the Raman strengths are rough, and in our test a gap of 1.2 eV gave ZnO the wrong strongest line. They grow fast as a gap narrows, so any error in the gap shows in them, and a laser of 2.33 eV that is near the real gap, or above it, gives other strengths, by resonance.", "An imaginary frequency means that in r²SCAN the crystal would distort along that vibration. Moving the atoms along the vibration at 60i cm⁻¹ would lower the space group to Pm or C2, or further, depending on how its components are combined.", "Polar modes are given at their transverse frequencies, with only the Raman area that is scattered within about 15 cm⁻¹ of those. Their longitudinal and oblique waves scatter at other frequencies, up to 549 cm⁻¹, and are left out of the lines, the total and the shares."]}, "run_times": {"this_property": ["r²SCAN DFPT Γ-point phonons, permittivity and Born charges with their ground state (8 atoms, 100 k-points, further k-points of its own for the field's response): 30 s on 16 vCPUs (AMD EPYC).", "r²SCAN DFPT Raman tensors and χ⁽²⁾ with their ground state (8 atoms, 108 k-points, 500-point k-mesh for the density and further k-points of its own for the field's response): 2.2 min on 16 vCPUs (Intel Xeon).", "Together these used 43 vCPU-minutes."]}}